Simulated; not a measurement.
{"formula": "Ba2NiPtO6", "space_group": "P-3m1", "property": "effective masses", "method": {"name": "r²SCAN+U without spin–orbit coupling or phonons, as the bare bands' conductivity masses, averaged over each edge's carriers at 300 K", "program": "The DFT code and BoltzTraP2 26.3.1"}, "notes": ["A carrier's mass is the harmonic mean over directions.", "The distance to the next band is the least at one k-point, among the states within 0.1 eV of the edge.", "Spin–orbit coupling on its heavy atoms can change the masses markedly.", "The remaining notes are on the crystal's structure and ground state.", "In a compound of low-spin Fe, Co or Ni without moments, the gap in r²SCAN+U can be too wide as well as too narrow.", "With spin–orbit coupling a gap in r²SCAN+U is usually too narrow, so it needn't be nearer the real one than the gap without."], "caution": "Some of these results are doubtful; see the notes after them.", "structure": {"cell": {"a": 5.672, "c": 5.134}, "sites": [["Ba", "2d", "1/3", "2/3", 0.2148], ["Ni", "1a", 0, 0, 0], ["Pt", "1b", 0, 0, 0.5], ["O", "6i", 0.1495, 0.8505, 0.7703]], "relaxed_in": "r²SCAN+U (U = 2.4 eV on Ni)", "starting_structure": "a calculated one from the Alexandria database"}, "values": {"electron_mass_mₑ": 2.2, "electron_masses_by_direction_mₑ": {"in the ab plane": 2.2, "along c": 2.3}, "electron_density_of_states_mass_mₑ": 4.5, "effective_density_of_conduction_states_at_300_K_per_cm3": 2.4e+20, "conduction_bottom_at": "L", "distance_to_the_next_conduction_band_eV": 0.17, "hole_mass_mₑ": 4.3, "hole_masses_by_direction_mₑ": {"in the ab plane": 4.8, "along c": 3.6}, "hole_density_of_states_mass_mₑ": 11, "effective_density_of_valence_states_at_300_K_per_cm3": 9.1e+20, "valence_top_at": "Γ", "distance_to_the_next_valence_band_eV": 0.0}, "ground_state": {"method": "r²SCAN+U", "program": "dft", "energy_above_hull_meV_per_atom": 14, "magnetic_order": "none"}, "notes_on_the_results": {"notes": ["Two bands meet at the valence top, to within 5 meV.", "HSE06 puts the valence top at H, so the holes' masses may differ from these.", "The gap of these bands, 1.33 eV, is well under HSE06's with spin–orbit coupling, 2.46, but HSE06 can overstate the gaps of such compounds, so either may be the nearer."], "on_the_method": {"known_error": "We have no test on bands as narrow as its holes', whose masses depend strongly on the functional and the U, and whose real carriers often hop as small polarons."}}, "run_times": {"this_property": ["r²SCAN+U single point with band energies (10 atoms, 384 k-points, bands at 62 k-points): 18 s on 4 vCPUs (AMD EPYC).", "r²SCAN+U single point with band energies, 4 runs (10 atoms, 384 k-points): from 9 s (bands at 134 k-points) to 18 s (bands at 320 k-points) on 16 vCPUs (AMD EPYC), summing to 53 s.", "BoltzTraP2, band interpolation and Boltzmann transport (10 atoms, 5 bands, 445 irreducible k-points): 8 s on 4 vCPUs (Intel Xeon).", "Together these used 16 vCPU-minutes."]}}